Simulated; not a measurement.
{"title": "A matched pair for the selective deposition of Ru: Ru(EtCp)₂, with no inhibitor, on TaN(100) and on SiOCH", "precursor": "Ru(EtCp)₂ [bis(ethylcyclopentadienyl)ruthenium]", "co-reactant": "H₂ [hydrogen]", "series": ["Selective deposition: Ru(EtCp)₂ [bis(ethylcyclopentadienyl)ruthenium], with no inhibitor, on two surfaces. The first is each member in turn, and the second is methylated amorphous SiO₂ (a model of SiOCH), with 2.8 Si–CH₃ and 1.4 OH per nm²"], "method": "Plane-wave PAW DFT, on periodic slabs. Learned potentials quenched any glass and proposed the poses and paths, and r²SCAN+rVV10 refined the lowest, so it gives the structures, bond lengths and charges. The other functionals' energies are single points on those structures, with hybrids only where the slab has a gap. A lower pose or path may exist, and only a few sorts of first reaction were searched.", "known_errors": "Such calculations failed our test of whether they predict a measured selectivity. A kinetic rule, which we fixed beforehand, turned their energies into a call of growth on one surface, on the other, or with no selectivity. It was right for 22 of 50 published cases (44%), where always saying “no selectivity” is right for 25. Of the 25 selective cases it got 6 and had 3 backwards, and it called 9 of the other 25 selective. Where all the functionals agreed it was right for 19 of 38. On 24 further cases it got 11, as does that same guess. This tests the slabs, the energies and that rule together, and says nothing of any one energy's accuracy. The simpler comparisons of rates that are given here weren't tested themselves, and neither they nor the methods' agreement should be read as a forecast of whether or where a film grows. Each surface is one small, ideal patch, which is taken to stay as it is. A rate is that of the most reactive site that was found, however scarce, so a face with few such sites can seem as reactive as one with many. Steps, grain boundaries, dirt, later reactions, the precursor's decomposition in the gas and the growth of nuclei are left out, so a ratio of first steps' rates isn't a film's selectivity. This method's transition states missed our check against measurements: r²SCAN+rVV10 put 18 of 19, mostly of small molecules on silicon and metals, lower against the gas than experiments do, and was off by 0.38 eV on average (76% of their mean size, or 3.7 decades in a rate at 250 °C), and rev-vdW-DF2 by 0.30 eV (59%). A second check judged r²SCAN+rVV10's mean errors by pass marks that we fixed beforehand. Its measurements are mostly of small molecules, and its desorptions mostly of weakly bound ones, near 200 K. The 55 free-energy barriers to desorption from metals were 22% off, mostly too high, which passes, but is no better than guessing one value for all (rev-vdW-DF2 was 30% off, mostly too low, and misses). Without Au and Ag r²SCAN+rVV10's error is 32%, which would miss. The 31 on bare oxides and graphite were 18% off, which passes (rev-vdW-DF2 was 29% off, and misses). The 20 prefactors of desorption were 1.5 decades off, mostly too high, which only just passes, but is no better than guessing one value for all. The 16 free-energy barriers to a first reaction on metals were 26% off, mostly too low, which misses (rev-vdW-DF2 was 26% off, mostly too low, and misses). The 14 free-energy barriers to a layer's decomposition on metals were 51% off, mostly too high, which misses, and is no better than guessing one value for all (rev-vdW-DF2 was 50% off, and misses). The worst was four times too high, in a perfect layer that left its fragments no free site, and 3 more layers gave no value. The 10 chances that a precursor reacts at a collision were 4.2 decades off, too high in 8, which misses, and is no better than guessing one value for all (rev-vdW-DF2 was 4.0 decades off, too high in 8, and misses). About half of those references are our estimates from the dose that saturates a face, whereas the calculation is for its best site. The 12 chances that H₂ or CH₄ reacts at a collision with a metal were 1.6 decades off, too high in 12, which passes (rev-vdW-DF2 was 1.0 decades off, too high in 10, and passes). The 43 full layers' densities were 27% off, which misses. On metals the outcome was right for 42 of 43 molecules that react on heating, and 18 of 27 that leave whole, which misses. Another 5 of its slowest cases hadn't ended. No rate was checked for a precursor of Mo, Ru or Hf, on a native oxide, or for any precursor on a layer. The TaN(100) slab isn't in its lowest form. The values here count from the slab as it was prepared, unless they say otherwise. We didn't test whether a state has taken a lower form. Our TaN(100) has only three planes, which may be too few. The SiOCH slab may not be in its lowest form. ", "definitions": "Energies are electronic ones, in eV, with no zero-point term. A binding energy, a top and a reaction energy count from the surface and the molecule apart, and are negative where they lie lower. A reaction's top is its highest saddle, or what stands in for one, and its products may lie higher still. Its barrier is that top above the whole molecule's bound state, as it's given. No barrier was searched between that state and the gas or a path's start, so the desorption barrier is taken as the binding's size. A reaction's values are those of the site where its path was followed, and its product may lie lower at another. A table of the fastest reaction's rates takes each method's own fastest at each temperature. A star marks what is bound to the surface, and ·H a molecule or ligand that has taken up a hydrogen.", "rates": {"about": "Rates are by transition-state theory, from each named method's energies on r²SCAN+rVV10's structures, with a value for each temperature. The spread is the range of the methods' logarithms. rev-vdW-DF2 and optB88-vdW are close kin, so their agreement shows little. Gases are ideal, with their translation, rigid rotation, symmetry number and spin. Calculated vibrations are r²SCAN+rVV10's harmonic ones, of the whole molecule and of the surface's light atoms that it engages. A small imaginary one counts as real, and any under 50 cm⁻¹ is raised to that. Estimated vibrations come from a rule of ours, which turns a gas's rigid motions into soft vibrations and is fitted to calculated ones, so their prefactors are only typical ones. On 919 calculated states, most of them outside that fit, it misses the free energy's thermal part by 12% on average (about 13-fold in a rate at 280 °C), and by far more with bulky ligands, so it's shifted to match a like calculated state where there is one. Every site is taken to cover 0.2 nm², to match the calculated one, to ignore its neighbours and to trap each molecule that strikes it while it's empty. Desorption follows from that by detailed balance. “At once” marks a constant over kT/h, about 10¹³ s⁻¹, where this theory fails and no spread is given. A reaction's rate is how fast an unreacted site is converted for good, if that were its only reaction. A product can fall back until its by-product leaves, or until a further step uses it up, which is assumed to take a second. Only the time that a site spends unreacted is counted, so a rate can exceed that step's. An H atom that splits off an arriving molecule on a metal is assumed not to return. The rate includes the wait for a molecule, so it can't exceed the collisions, and methods that all reach that limit may still differ on the barrier. Tunnelling, other conformers and a weakly bound molecule's free gliding are left out, so the spread isn't the whole error. These are single steps on an ideal face, and not rates of growth.", "celsius": [150, 250, 350], "pressures_Pa": {"precursor": 10, "co-reactant": 100}}, "surfaces": {"TaN(100)": {"is": "bare cubic TaN(100), distorted", "note": "Real cubic TaN has vacancies. This perfect, thin slab distorts, which lifts one top N in four and lowers the energy by about 0.17 eV for each top Ta. That pattern is this cell's, not a measured one, and an adsorbate can change it.", "work_function_eV": {"r²SCAN+rVV10": 3.34}}, "SiOCH": {"is": "methylated amorphous SiO₂ (a model of SiOCH), with 2.8 Si–CH₃ and 1.4 OH per nm²", "note": "This is one patch of 1.5 nm² of one glass, whose sites differ from each other and from other patches'. It has strained small rings, and hollows about 5 Å deep. Its methyls are all on top, where a real low-k film also has them inside, and often pores.", "slab's_band_edges_from_the_vacuum_eV": {"r²SCAN+rVV10": {"highest_filled": -7.73, "lowest_empty": -1.43}, "HSE06-D3(BJ)": {"highest_filled": -8.57, "lowest_empty": -1.24}}}}, "precursor_on_the_clean_surfaces": {"TaN(100)": {"cell": "1.54 nm², 96 atoms before the gas, 3×3 k-points and 510 eV", "doubts": ["Some of these results are doubtful; see the notes after them."], "whole_molecule": {"held_by": "no bond or hydrogen bond, going by distances", "shortest_distances_Å": {"its H to the face's Ta": 2.38}, "bader_charge_of_the_bound_molecule_e": -0.04, "binding_energy_eV": {"r²SCAN+rVV10": -1.19, "rev-vdW-DF2": -0.9, "optB88-vdW": -1.09, "spread": "0.29 eV (24%)"}, "vibrations": "calculated", "desorption": {"log10_prefactor_per_second_at_250_C": 17.5, "log10_rate_constant_per_second": {"r²SCAN+rVV10": [4.3, 6.8, 8.5], "rev-vdW-DF2": [7.7, 9.6, 10.9], "optB88-vdW": [5.4, 7.8, 9.3], "spread": [3.4, 2.8, 2.4]}}}, "fastest_reaction_by_r²SCAN+rVV10_at_250_C": {"equation": "Ru(EtCp)₂ → Ru(EtCp)* + EtCp*", "doubts": ["Some of these results are doubtful; see the notes after them."], "sort": "scission of its Ru–EtCp bond", "lengths_at_its_top_Å": {"Ru–C, parting": 2.4}, "bader_charge_of_the_gas's_atoms_at_its_end_e": -1.03, "barrier_eV": {"rev-vdW-DF2": 0.94, "optB88-vdW": 0.84}, "vibrations": "calculated", "log10_prefactor_per_second_at_250_C": 12.4, "notes_on_the_results": {"doubts": ["One of its bonds parts where no saddle was located, so its saddle is that of another stage.", "Its reaction energy is that of a lower form of the product, to which no way was calculated."]}}, "log10_rate_of_the_fastest_reaction_per_site_per_second": {"rev-vdW-DF2": [-2.0, -1.7], "optB88-vdW": [0.9, 0.6]}, "other_reactions": [{"equation": "Ru(EtCp)₂ → C₁₄H₁₇Ru* + H*, by C–H scission, on the face's metal atoms", "doubts": ["Some of these results are doubtful; see the notes after them."], "notes_on_the_results": {"doubts": ["Its reaction energy is that of a lower form of the product, to which no way was calculated."]}}, {"equation": "Ru(EtCp)₂ → C₁₄H₁₇Ru* + H*, by C–H scission, with the H going to the face's N", "notes_on_the_results": {"doubts": ["At 250 °C its product mostly falls back."]}}], "notes_on_the_results": {"doubts": ["The single point of the bound molecule has a force of 0.10 eV/Å, where the run that made its structure had 0.02. That run had no spin, and the single point has moments."]}}, "SiOCH": {"cell": "1.45 nm², 109 atoms before the gas, 1×1 k-points and 540 eV", "whole_molecule": {"held_by": "no bond or hydrogen bond, going by distances", "shortest_distances_Å": {"its C to the face's H": 2.1}, "bader_charge_of_the_bound_molecule_e": 0.03, "binding_energy_eV": {"r²SCAN+rVV10": -0.84, "rev-vdW-DF2": -0.77, "optB88-vdW": -1.1, "HSE06-D3(BJ)": -0.97, "ωB97M-V": -0.9, "spread": "0.33 eV (39%)"}, "vibrations": "calculated", "desorption": {"log10_prefactor_per_second_at_250_C": 17.3, "log10_rate_constant_per_second": {"r²SCAN+rVV10": [8.6, 10.3, 11.4], "rev-vdW-DF2": [9.3, 10.9, 11.9], "optB88-vdW": [5.5, 7.8, 9.3], "HSE06-D3(BJ)": [7.0, 9.0, 10.3], "ωB97M-V": [7.8, 9.6, 10.8], "spread": [3.8, 3.1, 2.6]}}}, "fastest_reaction_by_r²SCAN+rVV10_at_250_C": {"equation": "O–H* + Ru(EtCp)₂ → O–Ru(EtCp)* + EtCpH", "doubts": ["Some of these results are doubtful; see the notes after them."], "sort": "exchange of its EtCp with the face's O–H", "lengths_at_its_top_Å": {"O–H, parting": 1.24, "H–C, forming": 1.35, "Ru–O, forming": 2.17}, "barrier_eV": {"r²SCAN+rVV10": 2.02, "rev-vdW-DF2": 1.98, "optB88-vdW": 1.91, "HSE06-D3(BJ)": 2.21, "ωB97M-V": 2.35, "spread": "0.44 eV (22%)"}, "reaction_energy_with_the_by_product_in_the_gas_eV": {"r²SCAN+rVV10": 1.98, "rev-vdW-DF2": 1.89, "optB88-vdW": 1.57, "HSE06-D3(BJ)": 1.96, "ωB97M-V": 2.02, "spread": "0.45 eV (23%)"}, "desorption_barrier_of_the_by_product_eV": {"r²SCAN+rVV10": 1.73, "rev-vdW-DF2": 1.62, "optB88-vdW": 1.71, "HSE06-D3(BJ)": 1.57, "ωB97M-V": 1.57, "spread": "0.16 eV (9%)"}, "vibrations": "calculated", "log10_prefactor_per_second_at_250_C": 12.2, "notes_on_the_results": {"doubts": ["A stretch of its way has no located saddle, and a higher one may lie there."]}}, "log10_rate_of_the_fastest_reaction_per_site_per_second": {"r²SCAN+rVV10": [-18.6, -14.5, -11.5], "rev-vdW-DF2": [-17.8, -13.6, -10.9], "optB88-vdW": [-13.9, -10.6, -8.3], "HSE06-D3(BJ)": [-18.7, -14.3, -11.4], "ωB97M-V": [-19.5, -15.1]}}}, "co_reactant_on_the_clean_surface": {"TaN(100)": {"cell": "1.54 nm², 96 atoms before the gas, 3×3 k-points and 510 eV", "doubts": ["Some of these results are doubtful; see the notes after them."], "whole_molecule": {"held_by": "no bond or hydrogen bond, going by distances", "shortest_distances_Å": {"its H to the face's Ta": 2.24}, "bader_charge_of_the_bound_molecule_e": 0.0, "binding_energy_eV": {"r²SCAN+rVV10": -0.19, "rev-vdW-DF2": -0.08, "optB88-vdW": -0.08, "spread": "0.11 eV (58%)"}, "vibrations": "calculated", "desorption": {"log10_rate_constant_per_second": {"r²SCAN+rVV10": ["at once", "at once", "at once"], "rev-vdW-DF2": ["at once", "at once", "at once"], "optB88-vdW": ["at once", "at once", "at once"]}}}, "fastest_reaction_by_r²SCAN+rVV10_at_250_C": {"equation": "H₂ → H* + H*, on the face's metal atoms", "doubts": ["Some of these results are doubtful; see the notes after them."], "sort": "scission of its H–H bond on the face's metal atoms", "lengths_at_its_top_Å": {"H–H, parting": 1.07}, "bader_charge_of_the_gas's_atoms_at_its_end_e": -0.92, "barrier_eV": {"r²SCAN+rVV10": 0.33, "rev-vdW-DF2": 0.38, "optB88-vdW": 0.4, "spread": "0.07 eV (21%)"}, "top_eV": {"r²SCAN+rVV10": 0.13, "rev-vdW-DF2": 0.3, "optB88-vdW": 0.32, "spread": "0.19 eV (146%)"}, "reaction_energy_eV": {"r²SCAN+rVV10": -1.17, "rev-vdW-DF2": -0.83, "optB88-vdW": -0.94, "spread": "0.34 eV (29%)"}, "vibrations": "calculated", "log10_prefactor_per_second_at_250_C": 12.2, "notes_on_the_results": {"doubts": ["By r²SCAN+rVV10 at 250 °C its H could return within a second, so its rate holds only if that H is carried off."]}}, "log10_rate_of_the_fastest_reaction_per_site_per_second": {"r²SCAN+rVV10": [2.4, 2.7, 2.9], "rev-vdW-DF2": [0.4, 1.1, 1.5], "optB88-vdW": [0.2, 0.9]}, "other_reactions": [{"equation": "H₂ → H* + H*, with one H going to the face's N", "r²SCAN+rVV10": {"top_eV": 0.4, "reaction_energy_eV": -0.54}, "notes_on_the_results": {"doubts": ["At 250 °C its product mostly falls back."]}}], "notes_on_the_results": {"doubts": ["The single point of the bound molecule has a force of 0.13 eV/Å, where the run that made its structure had 0.02. That run had no spin, and the single point has moments."]}}}, "co_reactant_on_what_the_precursor_leaves_at_250_C": {"SiOCH": {"the_fragment": "It's the product of O–H* + Ru(EtCp)₂ → O–Ru(EtCp)* + EtCpH. The fragment is taken as given. By r²SCAN+rVV10 at 250 °C and 10 Pa it forms at 10^-14.5 s⁻¹ for each site. That first reaction has doubts of its own. An atom that is called the face's may be the fragment's.", "cell": "1.45 nm², 125 atoms before the gas, 1×1 k-points and 540 eV", "whole_molecule": {"held_by": "2 bonds between its H and the face's Ru", "shortest_distances_Å": {"its H to the face's Ru": 1.72}, "its_most_stretched_bond": "H–H, by 15%", "bader_charge_of_the_bound_molecule_e": -0.03, "binding_energy_eV": {"r²SCAN+rVV10": -0.53, "rev-vdW-DF2": -0.43, "optB88-vdW": -0.41, "HSE06-D3(BJ)": -0.53, "ωB97M-V": -0.49, "spread": "0.12 eV (23%)"}, "vibrations": "calculated", "desorption": {"log10_prefactor_per_second_at_250_C": 15.3, "log10_rate_constant_per_second": {"r²SCAN+rVV10": [10.1, 11.1, 11.8], "rev-vdW-DF2": [11.3, 12.1, 12.6], "optB88-vdW": [11.5, 12.2, 12.7], "HSE06-D3(BJ)": [10.1, 11.1, 11.8], "ωB97M-V": [10.6, 11.5, 12.1], "spread": [1.1, 0.9]}}}, "fastest_reaction_by_r²SCAN+rVV10_at_250_C": {"equation": "Ru(EtCp)* + H₂ → RuH* + EtCpH", "doubts": ["Some of these results are doubtful; see the notes after them."], "sort": "transfer of its hydrogen to the fragment's EtCp", "lengths_at_its_top_Å": {"H–H, parting": 2.02, "H–C, forming": 1.5, "Ru–H, forming": 1.54}, "reaction_energy_with_the_by_product_in_the_gas_eV": {"r²SCAN+rVV10": 3.14, "rev-vdW-DF2": 3.48, "optB88-vdW": 3.49, "HSE06-D3(BJ)": 3.05, "ωB97M-V": 3.08, "spread": "0.44 eV (14%)"}, "the_same_with_the_product_settled_to_a_lower_form_which_the_rates_do_not_use_eV": {"r²SCAN+rVV10": 3.03, "rev-vdW-DF2": 3.35, "optB88-vdW": 3.36, "HSE06-D3(BJ)": 2.93, "ωB97M-V": 2.91, "spread": "0.45 eV (15%)"}, "desorption_barrier_of_the_by_product_eV": {"r²SCAN+rVV10": 3.23, "rev-vdW-DF2": 3.51, "optB88-vdW": 3.51, "HSE06-D3(BJ)": 3.06, "ωB97M-V": 2.91, "spread": "0.60 eV (19%)"}, "vibrations": "calculated", "log10_prefactor_per_second_at_250_C": 13.3, "notes_on_the_results": {"doubts": ["By r²SCAN+rVV10 at 250 °C its product mostly falls back, so its rate rests on the assumed further step, and would be higher if that is quicker.", "Another proposed path, which might be lower, came to nothing in DFT.", "The total spin changes on its way, and that crossing wasn't calculated."]}}, "other_reactions": [{"equation": "Ru(EtCp)* + H₂ → RuH(EtCp)* + H*, with that H on an atom that held the fragment", "doubts": ["Some of these results are doubtful; see the notes after them."], "r²SCAN+rVV10": {"reaction_energy_eV": 0.22}, "notes_on_the_results": {"doubts": ["At 250 °C its product mostly falls back.", "Its reaction energy is that of a lower form of the product, to which no way was calculated."]}}]}}, "comparison": {"about": "These are calculated steps on ideal slabs, and no forecast of whether or where a film grows, even where the methods agree. A rule that we built on such steps called 22 of 50 published cases of selective deposition rightly (44%), where always saying “no selectivity” gets 25. What follows comes from the same states as the rates above. The precursor's uptake is how often an empty site gains it for at least a second. Where the bound molecule stays that long, every collision is assumed to count, less any that a calculated saddle before that state turns back. Otherwise it's the collisions times the chance of its likeliest reaction that leaves its central atom there. It has a range where a product can fall back or carry that atom off, or where the whole molecule, if it ignored its neighbours, would fill most sites but leaves within a second, as the further step that uses that state up takes a second or no time. Where r²SCAN+rVV10 has a by-product leave within that second, its calculated exit is the further step, and gives no range.", "log10_of_the_precursor's_uptake_on_TaN(100)_over_that_on_SiOCH": {"r²SCAN+rVV10": ["16.7 to 20.6"], "rev-vdW-DF2": ["12.9 to 15.9", 11.8, 9.2], "optB88-vdW": ["11.7 to 15.4", 11.5, 8.9]}, "at_250_C": "By r²SCAN+rVV10, on TaN(100) the precursor is taken up by reacting (Ru(EtCp)₂ → Ru(EtCp)* + EtCp*), at about 10^1 s⁻¹. On TaN(100) part of that reaction's way has no calculated top, so the rate may be too high. On SiOCH the precursor is taken up by reacting (O–H* + Ru(EtCp)₂ → O–Ru(EtCp)* + EtCpH), at under 10^-10 s⁻¹. On SiOCH part of that reaction's way has no calculated top, so the rate may be too high. Its calculated uptake is at least tenfold faster on TaN(100) by all 3 methods."}, "run_times": {"about": "Measured hours of all the calculations that this pair draws on, most of which other records share. A card is a GPU.", "programs": ["dft", "dft", "PET-MAD-S 1.6.0", "dft-python", "simple-dftd3 1.7"], "r²SCAN+rVV10": {"core_hours": 3883.91, "card_hours": 0.04}, "rev-vdW-DF2": {"core_hours": 191.11}, "optB88-vdW": {"core_hours": 177.69}, "HSE06-D3(BJ)": {"core_hours": 10.07, "card_hours": 0.12}, "ωB97M-V": {"core_hours": 32.08, "card_hours": 0.28}, "searches, and other runs": {"core_hours": 785.74, "card_hours": 0.11}}}